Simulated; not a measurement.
{"formula": "YSc4As5", "space_group": "Immm", "property": "optical response and colour of a metal", "method": {"name": "r²SCAN", "program": "dft", "known_error": "In our tests on 21 metals, its reflectance near 633 nm missed the measured one by 4 percentage points in the median, but by 19 to 28 in copper, TiN and AuAl₂, and in an earlier test by 38 in VN."}, "notes": ["The spectrum is that of independent particles, without local fields or spin–orbit coupling. The free electrons' damping isn't calculated, but taken as 0.1 eV. The transitions between bands are smeared by 0.1 eV, and their lifetimes, which would smooth peaks and dips, are left out.", "A reflectance is a flat surface's at normal incidence, and the colour is that of its mirror reflection in daylight. They and ε are means over polarisations. The film is free-standing and has that mean ε, and the sunlight is AM1.5G. The sphere is far smaller than the wavelength, and a value for a range is a mean over photon energy.", "The lowest plasmon is taken as the first energy at which ε₁ rises through zero with an ε₂ under 2, or under 5 if that zero is sharp. The strongest peak of energy loss can lie far higher. Over 8 eV ε₁ often grazes zero, so the plasmon can be many eV wide, and another zero could have counted. Its energy hasn't been tested against measurement."], "values": {"unscreened_plasma_energy_of_free_electrons_eV": 2.41, "polarisation_of_plasmon_and_onset": "none, as they are those of the mean ε", "lowest_plasmon_eV": 16.98, "interband_onset_eV": null, "reflectance_percent": {"450 nm": 40, "550 nm": 41, "633 nm": 42, "650 nm": 42}, "permittivity_at_633_nm": {"ε1": 8.7, "ε2": 14}, "interband_ε2": {"0.5 eV": 2.9, "0.75 eV": 0.52, "1 eV": 3.7, "1.25 eV": 15, "1.5 eV": 16, "2 eV": 14, "3 eV": 12, "5 eV": 7.9}, "colour_CIELAB": {"L*": 70, "a*": 0, "b*": 1, "C*": 1}, "sunlight_absorbed_by_an_opaque_piece_percent": 58, "daylight_through_a_10_nm_film_percent": 32, "width_of_hyperbolic_range_eV": 0.0, "absorption_of_a_small_sphere_in_water_um2_per_um3": {"400 to 700 nm": 12, "700 to 1350 nm": 3.7}, "mean_interband_ε2_from_800_to_2500_nm": 7.6}, "structure": {"cell": {"a": 3.922, "b": 5.567, "c": 19.594}, "sites": [["Y", "2a", 0, 0, 0], ["Sc", "4i", 0, 0, 0.2025], ["Sc", "4i", 0, 0, 0.3989], ["As", "2d", 0.5, 0, 0.5], ["As", "4j", 0.5, 0, 0.1059], ["As", "4j", 0.5, 0, 0.3006]], "relaxed_in": "r²SCAN", "starting_structure": "a calculated one from the Alexandria database"}, "ground_state": {"method": "r²SCAN", "program": "dft", "energy_above_hull_meV_per_atom": 21, "magnetic_order": "none"}, "notes_on_the_results": {"notes": ["The mean ε₁ first rises through zero at 0.60 eV, but with an ε₂ of 4.1 that is too damped to count as a plasmon. With such a loss a zero counts only if its width is under a fifth of its energy, and this one's width is 0.12 eV, which depends on the assumed damping. The lowest zero that is sharp, or has little loss, is the plasmon at 16.98 eV.", "Up to 8 eV, the mean ε₂ of the transitions between bands has a local peak of 16 at 1.4 eV. It is already over 1 at 0.3 eV, the lowest energy that is looked at, so no onset is given. But it falls under 1 higher up. Counting only energies below 5 eV, it stays there longest from 0.66 eV, and that stretch ends at 0.91 eV. A clear window, in which it stays under 1 just above the plasmon, is looked for only where the plasmon lies under 5 eV.", "Between 0.5 and 5 eV, a small sphere of it in water absorbs with its most prominent peak at 0.56 eV, where its cross-section for each volume is 11 μm² per μm³ and ε is −2.6 + 5.0i for the polarisation that absorbs most. By 5 eV that cross-section has risen further, to 58. The sphere's plasmon needs ε₁ near −3.5 and a small ε₂.", "From 5.11 eV to 5.95 eV, ε₁ is negative for one polarisation and positive for another. But to count as hyperbolic it has to be larger in size than ε₂ in both, and no such range is 0.05 eV wide. Within that stretch it comes nearest at 5.40 eV, where ε is −1.2 + 7.6i along a, 1.1 + 7.2i along b and 0.37 + 7.3i along c."]}, "run_times": {"this_property": ["r²SCAN single point with independent-particle optics (10 atoms, 336 k-points, 84-point k-mesh for the optics, 152 bands, k·p interpolation between the k-points): 93 s on 4 vCPUs (AMD EPYC)."]}}